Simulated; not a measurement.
{"formula": "C2H6CsNO4S2", "space_group": "P2_1/c", "property": "orbital make-up of the electronic states", "method": {"name": "r²SCAN+rVV10, with Löwdin's projections of the states", "program": "our DFT code", "known_error": "In our tests on 61 crystals, our DFT code and VASP agreed within 0.05 eV on a centre and 1 point on a share nine times in ten, but another choice of orbitals often changes a share by 10 to 60% of itself, and typically moves a centre by 0.1 eV, or by 0.3 for an early metal's d and 0.7 for a metal's p."}, "notes": ["Our DFT code projects the states on free atoms' orbitals, made orthogonal by Löwdin's method, and our own script averages over energy, so counts and shares are approximate.", "A shell's centre is the mean energy of the middle 80% of its filled states, over all its element's atoms, and its marks are the means around their 10% and 90% points. Its count includes its share of the bonds, so a formally empty shell has one too.", "What a shell has below the lowest energy that is counted, as in the 2s bands of N, O and F, is left out, so its count can be short.", "Energies are from the valence-band top, and states are counted down to −12 eV, or −17 for Cs 5p. A shell may have gaps between its marks, so its centre is a mean and needn't be a level. Weight in a distant band can pull a mark far out, and the centre too.", "The shares of the highest filled and the lowest empty state are means over any states that are degenerate with them. Those within 0.3 eV can differ, since a flatter band nearby can outweigh that state.", "The empty d shell of Cs isn't projected on, so the other atoms' shares take in part of that weight.", "These states are calculated without spin–orbit coupling, which would split Cs 5p.", "The remaining notes are on the crystal's structure and ground state.", "The gap in r²SCAN+rVV10 is typically 20 to 30% too narrow, by our tests."], "caution": "Some of these results are doubtful; see the notes after them.", "values": {"filled_shells": {"Cs 5p": {"electrons_per_atom": 6.0, "centre_eV": -5.54, "lower_mark_eV": -6.3, "upper_mark_eV": -4.3}, "C 2p": {"electrons_per_atom": 3.5, "centre_eV": -4.19, "lower_mark_eV": -6.3, "upper_mark_eV": -1.3}, "O 2p": {"electrons_per_atom": 4.9, "centre_eV": -2.42, "lower_mark_eV": -6.1, "upper_mark_eV": -0.5}, "N 2p": {"electrons_per_atom": 4.2, "centre_eV": -2.12, "lower_mark_eV": -8.9, "upper_mark_eV": -0.1}, "H 1s": {"electrons_per_atom": 0.6, "centre_eV": -4.62, "lower_mark_eV": -7.9, "upper_mark_eV": -2.5}, "S 3p": {"electrons_per_atom": 1.5, "centre_eV": -6.03, "lower_mark_eV": -9.3, "upper_mark_eV": -3.6}}, "shares_within_0.3_eV_of_the_valence_band_top_percent": {"N 2p": 48, "O 2p": 38, "C 2p": 6, "H 1s": 1, "S 3p": 1, "the rest": 6}, "shares_within_0.3_eV_of_the_conduction_band_bottom_percent": {"H 1s": 14, "O 2p": 3, "S 3p": 2, "C 2p": 1, "the rest": 80}, "shares_of_the_highest_filled_state_percent": {"N 2p": 55, "O 2p": 29, "C 2p": 8, "H 1s": 2, "S 3p": 1, "the rest": 5}, "shares_of_the_lowest_empty_state_percent": {"H 1s": 13, "O 2p": 2, "S 3p": 1, "the rest": 84}}, "structure": {"cell": {"a": 8.23, "b": 10.515, "c": 10.56, "beta": 118.25}, "sites": [["Cs", "4e", 0.2171, 0.0188, 0.4122], ["C", "4e", 0.1005, 0.674, 0.4354], ["C", "4e", 0.4652, 0.1221, 0.133], ["O", "4e", 0.0066, 0.6459, 0.6364], ["O", "4e", 0.1186, 0.6442, 0.108], ["O", "4e", 0.3246, 0.1737, 0.6813], ["O", "4e", 0.492, 0.6853, 0.1147], ["N", "4e", 0.3388, 0.6707, 0.722], ["H", "4e", 0.0315, 0.2157, 0.1407], ["H", "4e", 0.0979, 0.5705, 0.4284], ["H", "4e", 0.2121, 0.7127, 0.4192], ["H", "4e", 0.3411, 0.0687, 0.1109], ["H", "4e", 0.4137, 0.5611, 0.315], ["H", "4e", 0.4529, 0.1652, 0.0349], ["S", "4e", 0.1371, 0.7178, 0.6087], ["S", "4e", 0.5142, 0.7457, 0.2468]], "relaxed_in": "r²SCAN+rVV10", "starting_structure": "a measured one from the Crystallography Open Database"}, "ground_state": {"method": "r²SCAN+rVV10", "program": "our DFT code", "energy_above_hull_meV_per_atom": 210, "magnetic_order": "none"}, "notes_on_the_results": {"notes": ["Cs 5p nowhere holds most of the states, so it has no band of its own.", "The rest of the states lies in shells that aren't named, such as most elements' outer s, or in no orbital, as between the atoms. At the conduction-band bottom it is so large that the named shells are a poor description. Most metals' empty p shells aren't projected on, so their neighbours' counts and shares take in part of that weight."]}, "run_times": {"this_property": ["Our DFT code, r²SCAN+rVV10 single point with density of states (64 atoms, 36 k-points, 252-point k-mesh for the density of states): 2.2 min on 16 vCPUs (AMD EPYC)."]}}